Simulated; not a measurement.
{"formula": "Ag4GaSn", "space_group": "Imma", "property": "electric field gradients and quadrupole couplings", "method": {"name": "r²SCAN", "program": "dft", "known_error": "In our tests on 74 crystals, 83 quadrupole couplings of various elements lay typically 10% from the measured ones, and within 25% four times in five, though small ones can be far off."}, "notes": ["The gradients are for atoms at rest. Vzz is the tensor's principal value of largest size. A coupling is the size of eQVzz/h, for the isotope's tabulated quadrupole moment Q (Stone, IAEA, INDC(NDS)-0833, 2021). A site's number counts its element's sites in the structure's order.", "Spin–orbit coupling is left out, which can move the gradients at and beside Sn. In our tests it moved some heavy elements' by next to nothing, and Bi's in Bi₂Se₃ by over half.", "The remaining notes are on the crystal's structure and ground state.", "r²SCAN puts grey tin, the reference for Sn, about 0.1 eV per atom too far below white tin, the metal (against the real difference in Mehl et al., arXiv:2010.07168). So a metal's formation energy can be about 0.1 eV too high for each Sn atom, as our fit to measured intermetallics also finds, with a wide scatter. That changes its energy above the hull only where elemental Sn is a competing phase."], "caution": "Some of these results are doubtful; see the notes after them.", "values": {"sites": {"Ag1": {"Vzz_1e21_V_per_m2": 2.03, "asymmetry": 0.53}, "Ag2": {"Vzz_1e21_V_per_m2": 3.23, "asymmetry": 0.44}, "Ga": {"Vzz_1e21_V_per_m2": 9.03, "asymmetry": 0.81, "Vzz_axis": "at 54° to its shortest bond (to Ag)", "isotope": "69Ga", "quadrupole_coupling_size_MHz": 37.3, "highest_NQR_line_MHz": 20.6}, "Sn": {"Vzz_1e21_V_per_m2": 9.77, "asymmetry": 0.86}}}, "structure": {"cell": {"a": 4.717, "b": 17.423, "c": 5.474}, "sites": [["Ag", "8h", 0, 0.0801, 0.4171], ["Ag", "8h", 0, 0.1554, 0.9084], ["Ga", "4a", 0, 0, 0], ["Sn", "4e", 0, 0.25, 0.454]], "relaxed_in": "r²SCAN", "starting_structure": "a calculated one from the Alexandria database"}, "ground_state": {"method": "r²SCAN", "program": "dft", "energy_above_hull_meV_per_atom": 63, "magnetic_order": "none"}, "notes_on_the_results": {"notes": ["By Löwdin's projections, Ga's p orbital along the axis of Vzz holds 0.67 electrons, and the two across it 0.94 each on average. These counts move charge from anions to cations, so they compare only between sites with like neighbours, and to about 0.03 electron. In our tests such counts followed large changes of a gradient, but not always those of about 10%.", "At Ag1, Ag2 and Sn, a coarser mesh of k-points may change the gradient by up to a quarter, or by 0.04 × 10²¹ V/m² where it is small.", "Where the asymmetry is near 1, Vzz's sign and axis say little."]}, "run_times": {"this_property": ["r²SCAN single point with electric field gradients (12 atoms, 972 k-points): 17 s on 16 vCPUs (AMD EPYC).", "r²SCAN single point with electric field gradients (12 atoms, 392 k-points): 21 s on 4 vCPUs (AMD EPYC).", "r²SCAN single point (12 atoms, 392 k-points): 35 s on 4 vCPUs (AMD EPYC).", "Together these used 8.3 vCPU-minutes."]}}